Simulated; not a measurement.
{"formula": "BaNiC2", "space_group": "Amm2", "property": "dielectric response", "method": {"name": "r²SCAN perturbation theory, at 0 K", "program": "dft", "known_error": "In our tests against measurements, in r²SCAN, electronic permittivities over 5, in transition metals' compounds, were typically 16% too high (12 crystals), and static ones under 20 in those compounds were 13% off (10, mostly measured at room temperature)."}, "notes": ["In our tests on crystals that have gaps under 1.5 eV and no Pb or Bi, the electronic permittivity was up to 40% off.", "The indices and the reflectance, at normal incidence, hold well below the gap and above the vibrations, and the polarisability is by Clausius and Mossotti's relation. A single permittivity is a mean over directions, and the single index and the reflectance follow from the mean electronic permittivity. The principal indices are listed lowest first, and the birefringence is their spread.", "Tensors have x along a and y in the plane of a and b, and a Born tensor is that of the atom at its site's listed position, with a row for each direction of the field.", "The listed frequencies are harmonic, at Γ and transverse, with each degenerate set given once. Stability away from Γ wasn't calculated.", "The static permittivity is for a cell that keeps its shape, so it leaves out any part from a piezoelectric strain.", "The remaining notes are on the crystal's structure and ground state.", "In an intermetallic compound, boride, carbide or silicide of a transition metal, the gap in r²SCAN can be too wide as well as too narrow."], "caution": "Some of these results are doubtful; see the notes after them.", "values": {"static_permittivity": 18.4, "electronic_permittivity": 11.4, "ionic_permittivity": 6.94, "refractive_index": 3.38, "principal_refractive_indices": [2.929, 3.395, 3.763], "birefringence": 0.834, "reflectance_below_the_gap": 0.295, "electronic_polarisability_Å3_per_formula_unit": 11.7, "static_permittivity_tensor": [[19.0, 0, 0], [0, 16.5, 0], [0, 0, 19.5]], "electronic_permittivity_tensor": [[8.58, 0, 0], [0, 11.5, 0], [0, 0, 14.2]], "born_charges_e": [{"site": "Ba", "mean": 2.95, "tensor": [[4.12, 0, 0], [0, 2.44, 0], [0, 0, 2.27]]}, {"site": "Ni", "mean": -1.9, "tensor": [[-1.64, 0, 0], [0, -1.69, 0], [0, 0, -2.37]]}, {"site": "C", "mean": -0.52, "tensor": [[-1.24, 0, 0], [0, -0.38, 0.75], [0, -0.47, 0.05]]}], "infrared_active_frequencies_cm-1": [129, 133, 146, 379, 409, 423, 531, 1526], "permittivity_that_each_adds": [1.74, 1.57, 3.19, 0.3, 0.0, 0.04, 0.09, 0.0], "other_optical_frequencies_cm-1": [438], "highest_polar_longitudinal_frequency_cm-1": 1526}, "structure": {"cell": {"a": 4.395, "b": 4.628, "c": 6.192}, "sites": [["Ba", "2a", 0, 0, 0], ["Ni", "2b", 0.5, 0, 0.3761], ["C", "4e", 0.5, 0.1431, 0.6822]], "relaxed_in": "r²SCAN", "starting_structure": "a calculated one from the Alexandria database"}, "ground_state": {"method": "r²SCAN", "program": "dft", "energy_above_hull_meV_per_atom": 51, "magnetic_order": "none"}, "notes_on_the_results": {"notes": ["The k-mesh may be coarse for the vibrations. It wasn't refined further, since a small error in their forces would change the static permittivity by under 4%.", "The least direct gap is only 0.50 eV in r²SCAN, whose gaps are usually too narrow, so the electronic permittivity and the figures that grow with it may be too large. In our tests r²SCAN's ε∞ was 7% above measurement in GaAs, but 29% in Cu₂O, whose band edge has d states.", "Of the 6.94 that the ions add to the mean permittivity, 3.19 comes from the vibration at 146 cm⁻¹ (kinetic energy 56% Ni and 36% Ba), 1.74 from that at 129 cm⁻¹ (51% Ni, 37% Ba and 12% C) and 1.57 from that at 133 cm⁻¹ (49% Ni, 37% Ba and 14% C). The polar vibrations' mean frequency, weighted by what each adds and taken over inverse squares, is 142 cm⁻¹.", "The lowest optical vibration's kinetic energy is 51% Ni, 37% Ba and 12% C, and the highest one's 100% C.", "The remaining notes are on the crystal's structure and ground state.", "Another structure of this formula, one from our own calculations in space group P4/nmm, lies 22 meV per atom below the crystal."]}, "run_times": {"this_property": ["r²SCAN DFPT Γ-point phonons, permittivity and Born charges with their ground state (4 atoms, 576 k-points, 2,352-point k-mesh for the density and further k-points of its own for the field's response): 40 s on 16 vCPUs (AMD EPYC)."]}}